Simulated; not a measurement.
{"formula": "Rb2HgSnTe4", "space_group": "I-42m", "property": "surface energy and band edges", "of": {"face": "(1 0 1)", "termination": "half a plane of RbSn, with Te at 0.37 Å beneath it as cut"}, "method": {"name": "r²SCAN+rVV10 on a slab, with HSE06 for the band edges that are marked so", "program": "dft", "known_error": "In our tests on ten faces, ionisation energies were on average 0.4 eV off in HSE06 and 0.8 in r²SCAN, and up to 1.1 and 1.7 too low (MgO), and seven faces' affinities 0.3 and 0.4 eV off on average, and up to 0.9 and 1.2; the surface energy is untested."}, "notes": ["The band edges are the crystal's own, and leave out the face's states in the gap.", "The cut leaves half of one plane on each side, and a face that ends in a whole plane can have very different values.", "The cut breaks 11.9 Rb–Te (3.70 to 3.79 Å) and 4.0 Sn–Te (2.78 Å) bonds per nm², for the two new faces together.", "The slab is bare and stoichiometric. A learned potential (PET-OMat) chose its cut and starting positions, from which r²SCAN+rVV10 relaxed it, with its middle held. A reconstruction may have been missed.", "The remaining notes are on the crystal's structure and ground state.", "Without spin–orbit coupling, a narrow gap in r²SCAN+rVV10 of a compound of Sb, Te, Hg or Tl can be too wide as well as too narrow.", "With spin–orbit coupling a gap in r²SCAN+rVV10 is usually too narrow, so it needn't be nearer the real one than the gap without."], "caution": "Some of these results are doubtful; see the notes after them.", "values": {"surface_energy_J_per_m2": 0.47, "ionisation_energy_eV": 4.59, "electron_affinity_eV": 3.78, "ionisation_energy_hse06_eV": 4.86, "electron_affinity_hse06_eV": 3.62, "gap_at_face_eV": 0.54, "filled_surface_states_above_valence_top_eV": 0.27, "tensile_surface_stress_averaged_over_directions_N_per_m": 0.3, "outer_atoms_move_out_from_slab_middle_A": {"Rb": 0.22, "Sn": -0.98}}, "structure": {"cell": {"a": 8.789, "c": 7.418}, "sites": [["Rb", "4c", 0, 0.5, 0], ["Hg", "2a", 0, 0, 0], ["Sn", "2b", 0, 0, 0.5], ["Te", "8i", 0.1726, 0.1726, 0.2615]], "relaxed_in": "r²SCAN+rVV10", "starting_structure": "a measured one from the Crystallography Open Database", "slab": {"atoms": 64, "thickness_A": 22.7, "surface_cell": {"a": 8.79, "b": 11.5, "gamma": 90.0}}}, "ground_state": {"method": "r²SCAN+rVV10", "program": "dft", "energy_above_hull_meV_per_atom": 0, "magnetic_order": "none"}, "notes_on_the_results": {"notes": ["Relaxing forms new Te–Te bonds of 2.80 Å.", "It moves Rb atoms by up to 2.3 Å, so the values are of a face that has rearranged, and may no longer end as it was cut.", "The values leave out spin–orbit coupling, which takes the crystal's gap from 0.80 to 0.59 eV, and can move both band edges.", "Another cut of this face, which the learned potential puts about as low or lower, wasn't calculated to the end or failed a check."]}, "run_times": {"this_property": ["The learned potential PET-OMat, first guess at the structure, which DFT may not use (8 atoms): 8 s on 4 vCPUs (Intel Xeon).", "The learned potential PET-OMat, screening and relaxations of candidate slabs, 3 runs (at most 128 atoms): from 41 s (1 face) to 4.8 min (12 faces) on 16 vCPUs, summing to 7.3 min.", "r²SCAN+rVV10 relaxation in a fixed cell, 5 runs (cell with vacuum): from 28 s (40 atoms, 6 k-points, 4 steps) to 3.0 min (64 atoms, 6 k-points, 14 steps) on 16 vCPUs (AMD EPYC), summing to 5.7 min.", "r²SCAN+rVV10 relaxation in a fixed cell (24 atoms, 9 k-points, cell with vacuum, 5 steps): 82 s on 4 vCPUs (AMD EPYC).", "r²SCAN+rVV10 single point, 8 runs: from 6 s (8 atoms, 54 k-points) to 51 s (16 atoms, 72 k-points) on 4 vCPUs, summing to 3.7 min.", "r²SCAN+rVV10 single point, 8 runs: from 23 s (32 atoms, 9 k-points, cell with vacuum) to 2.4 min (32 atoms, 64 k-points, cell with vacuum) on 16 vCPUs (AMD EPYC), summing to 7.6 min.", "r²SCAN+rVV10 single point with band energies, 3 runs (cell with vacuum): from 47 s (40 atoms, 9 k-points, bands at 16 k-points) to 3.2 min (64 atoms, 12 k-points, bands at 14 k-points) on 16 vCPUs (AMD EPYC), summing to 4.8 min.", "r²SCAN+rVV10 single point with band energies, 2 runs (8 atoms, bands at 1 k-point): 8 s (3×3×3 k-mesh) and 11 s (45 k-points) on 4 vCPUs (AMD EPYC).", "HSE06 single point with band energies (8 atoms, 45 k-points, bands at 5 k-points): 24 s on 16 vCPUs (AMD EPYC).", "HSE06 single point, 3 runs (4 k-points, cell with vacuum): from 42 s (24 atoms) to 3.3 min (48 atoms) on 16 vCPUs (AMD EPYC), summing to 5.0 min.", "Together these used 8.6 vCPU-hours.", "These runs were for 4 cuts of its faces together."]}}